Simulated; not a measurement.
{"film": "amorphous In–Ga–Zn oxide (In:Ga:Zn = 2:1:3)", "defect": "one F in place of an O", "series": "F atoms in place of O in amorphous In–Ga–Zn oxide (In:Ga:Zn = 2:1:3), from site to site", "method": "Plane-wave PAW DFT in our DFT code, at the one k-point (¼, ¼, ¼) and at the film's own fixed lattice. r²SCAN found the structures, with the middle of a smooth cutoff at 330 eV in the searches and then at 540 eV. HSE06, DD-PBE0 and HISS are single points at those structures, at 510 eV. DD-PBE0 has 1/ε∞ = 0.26 of exact exchange, by the film's calculated ε∞, and HISS is a double range-separated hybrid. An even number of electrons was relaxed without spin, and then tested for a lower magnetic state in r²SCAN, but not in the hybrids. \"HSE06, relaxed\" is no single point, but has each structure converged again in HSE06. At each charge DFT relaxed starting structures about the site. Where a first round of those gave a form of the wanted sort, with an even number of electrons, a learned potential proposed more. The lowest form of that sort was taken, which needn't be the lowest in the cell. Where hops were searched, it then settled, step by step, into any lower minimum that it reaches with its charge kept, either over less than 0.2 eV or, if that minimum is no hop away, by a way no higher than its lowest hop. The film wasn't annealed about it. At +1 it's the ion F⁻ at the chosen O's site, or within 2.5 Å of it. At −1, r²SCAN searched for a form that traps two further electrons on metals, of which one lies within 4.2 Å of that site or of the ion. Where there is none, or the level (+1/−1) lies over the conduction edge, it's a shallow donor as far as this search shows, and any such trap is at most metastable. Its starts had the ion at or beside its site, so that form and level are for an ion that has had no time to diffuse away. Parting into a neutral vacancy and a distant ion is often lower, and is estimated apart, where both were calculated. That adds the vacancy's formation energy to that of the added ion that is its cell's lowest in r²SCAN, with no interaction or barrier. Charge 0 wasn't searched, since all three traps of one electron that we tested gave it to the band in a larger cell. A formation energy has the Fermi level at the same method's conduction edge, counts F from ½F₂ and O from ½O₂ at rest, and has Kumagai and Oba's correction for a charge's images. A level (q/q′) is the Fermi level at which those charges' lowest forms tie. Unless they say otherwise, levels are counted from the same method's conduction edge in the perfect cell, with its atoms at rest, so a positive one is in the band. The valence edge is that cell's highest filled level, and a level under it means that the holes would rather be in the band. Two charges' forms may lie at different places, and what is calculated from both then includes the energy of that move. The edges are from a 2×2×2 mesh through Γ. Electrons that spread over more than a quarter of the atoms are the band's, and give no value. Atoms' charges and spins, lengths and harmonic wavenumbers are r²SCAN's, the last with all but the defect's own atoms held. A free energy adds the ideal gases, those atoms' modes and an O₂'s spin states, less the chosen O's three modes for each O of the film that those atoms include or replace, and no other change in the film's vibrations or edges. To see whether the glass itself had relaxed, each of r²SCAN's forms was undone and relaxed, which can miss a gain. A form one hop away wasn't, and may include one. It's the end of a hop that was recorded, and others may end lower. In, Ga and Zn count as bonded to O, F or N within 2.65, 2.35 and 2.5 Å, and to Cl within 0.35 more. Two anions are bonded within 2.1 Å, or 2.3 with Cl. A metal's count of O leaves out an added O₂. Its bond to O is broken or made if it passes that length by 0.15 Å on both sides. Coordinates are in Å from the middle of the defect's anions, or from the O that has most of a lone hole, as are a form's distances to the chosen site and to other forms. The film's change leaves out any atom that is added or taken out, with its bonds.", "film's_making": "The film is modelled by 7 cubic, periodic and stoichiometric cells of 162 atoms, with no surface and no hydrogen of their own. A learned potential cooled each from a melt, at 10 K/ps from 1,900 to 700 K, at no pressure. 3 more of this film's cells were dropped for beginning to crystallise. r²SCAN relaxed the cells to zero pressure, though a cube keeps a shear stress of about 1 GPa, and aged them: it put a vacancy (neutral, and +2) or a proton at each O, or a hydride beside each metal atom, relaxed, undid that and relaxed again, and kept any form that was over 0.04 eV lower with no O–O or metal–metal bond. A wider search can still find lower ones. A sputtered or ALD film isn't made so, and its structure may differ.", "known_errors": "At 30 sites of ten such defects in three compositions, r²SCAN's search was repeated with up to twice the starts and other random shakes. Of their 55 forms, 51 kept their energy within 0.05 eV. The other four differed by 0.3 to 0.5 eV (20 to 35% of r²SCAN's mean gap), two each way, so a search can miss a lower form. The two that fell were among the five traps beside F or Cl, so the level (+1/−1) may well be too high, there by 0.15 eV. In cells four times as large, relaxed again in r²SCAN at the lower cutoff and with no new search, 55 formation energies moved by 0.13 eV, and 39 levels by 0.12 (root mean squares; both about 9% of that gap). Those of charged added O, of two holes and of two trapped electrons moved by up to 0.5. At the same structures, 16 r²SCAN levels differed in VASP by 0.04 eV, and 47 formation energies by 0.08 (root mean squares; 3 and 6% of that gap). From each method's conduction edge, 27 two-electron levels of added O, and of N, F or Cl in an O's place, lay on average 0.60 eV higher in r²SCAN than in the RPA with G₀W₀'s edge, and 0.42 higher in HSE06 (20 and 14% of G₀W₀'s gap). DD-PBE0's and HISS's differed from the RPA's by 2 and 4% of it (root mean squares).", "lab_check": "No energy or level of this defect in an amorphous film was compared with a measurement, so those and their trends with composition are unchecked. In crystals, the enthalpies of making ZnF₂ and GaF₃ from their metals' oxides and F₂, with O₂ given off, were compared with measured ones, at 298 K and with r²SCAN's harmonic modes. HSE06's were 2.5% off (0.05 eV for each F; a root mean square), within our bar of 0.2 eV, r²SCAN's and DD-PBE0's 3%, and HISS's 6%. In crystalline In₂O₃ and ZnO, r²SCAN's search found no form that traps further electrons. That agrees with measured films of In₂O₃ and (Mg,Zn)O, in which F is a shallow donor, though most of their F gives no carrier. HSE06's gap of amorphous InGaZnO₄ is 21% under measured ones, and DD-PBE0's and HISS's are 8 to 9% over.", "cell": {"atoms": "In24 Ga12 Zn36 O90", "side_Å": 12.71, "film's_density_g/cm³": 6.06}, "site": "cell 5, site 154 (In3Zn), an O that was chosen at random, apart from its cell's others", "that_O_in_the_perfect_film": {"its_metals_(and_how_many_O_each_has)": "In at 2.10 Å (6 O), In at 2.10 Å (6 O), Zn at 2.17 Å (5 O), In at 2.26 Å (6 O)", "Bader_charge_e": -1.29, "electron's_potential_energy_over_the_mean_at_O_eV": 0.32, "atoms_within_3.5_Å_of_it_xyz": "O 0.00 0.00 0.00; In 1.70 -0.29 1.20; In -1.84 -0.79 -0.65; Zn -0.89 1.61 1.16; In 0.98 0.41 -1.99; O -2.09 1.50 -0.53; O 1.09 1.81 1.75; O 2.63 0.63 -0.53; O -0.77 -0.63 -2.63; O -0.91 -2.85 -0.34; O 0.58 -1.70 2.45; Zn -1.07 -2.54 1.59; Zn 0.98 -2.93 -0.88; O 2.46 -2.16 0.31; O 0.11 2.38 -2.40; O -2.26 0.91 2.43"}, "cell's_gap_eV": {"r²SCAN": 1.19, "HSE06": 2.26, "DD-PBE0": 3.05, "HISS": 3.2, "HSE06, relaxed": 2.31}, "calculated_static_permittivity_in_the_correction": 14.4, "charges": [{"charge": "+1", "starting_structures": "26", "it_is": "a fluoride ion", "its_anions": [{"atom": "F", "its_metals_(and_how_many_O_each_has)": "In at 2.15 Å (5 O), In at 2.19 Å (5 O), In at 2.43 Å (5 O)", "Bader_charge_e": -0.81}], "from_the_chosen_site_Å": 0.23, "film's_change": {"furthest_move": "Zn by 0.84 Å", "move_over_0.5_Å": "1 Zn", "bonds_broken": "1 Zn–O", "bonds_made": "1 Zn–O"}, "atoms_within_3.5_Å_xyz": "F 0.00 0.00 0.00; In 1.77 -0.19 1.19; In -2.01 -0.62 -0.61; In 0.98 0.61 -2.13; Zn -1.04 1.92 1.37; O -2.05 1.59 -0.38; O -0.86 -0.38 -2.50; O 2.49 0.85 -0.54; O 0.94 1.93 1.72; O -1.02 -2.62 -0.34; O 0.47 -1.43 2.45; Zn 0.91 -2.69 -0.86; Zn -1.15 -2.35 1.60; O 2.27 -2.10 0.44; O 1.55 -1.72 -2.47; O 0.08 2.57 -2.33", "its_own_atoms'_wavenumbers_cm⁻¹": [453, 219, 189], "formation_energy_eV": {"r²SCAN": -1.62, "HSE06": -1.4, "DD-PBE0": -1.06, "HISS": -1.05, "HSE06, relaxed": -1.36}, "of_which_the_images'_correction_in_r²SCAN_eV": 0.1, "to_add_for_a_free_energy_eV": {"against": "1 bar of F₂ and 0.2 bar of O₂", "400 °C": -0.11}}, {"charge": "−1", "starting_structures": "49, of which 38 shared their charge with a band, or had no bond to hold it", "it_is": "a fluoride ion, with two electrons trapped near it", "its_anions": [{"atom": "F", "its_metals_(and_how_many_O_each_has)": "In at 2.17 Å (5 O), In at 2.20 Å (5 O), In at 2.37 Å (5 O)", "Bader_charge_e": -0.82}], "trapped_electrons": {"of_the_highest_filled_level": "Ga with 3 O has 18% (and gains 0.67 e), Zn with 3 O has 15% (and gains 0.30 e)", "closest_of_those_metals": "Ga–Zn at 2.52 Å, against 4.42 in the perfect film"}, "from_the_chosen_site_Å": 0.33, "film's_change": {"furthest_move": "Ga by 1.70 Å", "move_over_0.5_Å": "1 Ga, 3 Zn and 2 O", "bonds_broken": "2 Ga–O and 2 Zn–O", "bonds_made": "2 In–O and 3 Zn–O"}, "atoms_within_3.5_Å_xyz": "F 0.00 0.00 0.00; In 1.75 -0.18 1.27; In -2.05 -0.54 -0.60; In 0.94 0.60 -2.09; O 2.47 0.84 -0.48; O -0.97 -0.30 -2.50; O -2.18 1.56 -0.39; O -1.09 -2.57 -0.30; Zn 0.85 -2.65 -0.76; O 0.39 -1.38 2.51; Ga -0.81 2.80 -0.54; O 1.20 1.83 2.04; Zn -1.21 -2.26 1.64; O 2.21 -2.12 0.55; Zn -0.74 1.92 2.35; O 1.44 -1.69 -2.39; O 0.09 2.58 -2.19", "its_own_atoms'_wavenumbers_cm⁻¹": [428, 226, 183], "trapped_electrons'_Kohn–Sham_level_from_the_conduction_edge_eV": {"r²SCAN": 0.23, "HSE06": -0.18, "DD-PBE0": -0.87, "HISS": -0.54, "HSE06, relaxed": -0.4}, "formation_energy_eV": {"r²SCAN": 1.27, "HSE06": 1.24, "DD-PBE0": 0.92, "HISS": 1.08, "HSE06, relaxed": 1.2}, "of_which_the_images'_correction_in_r²SCAN_eV": 0.07, "to_add_for_a_free_energy_eV": {"against": "1 bar of F₂ and 0.2 bar of O₂"}}], "between_the_charges'_forms_in_r²SCAN_Å": {"+1 and −1": 0.1}, "levels_from_the_conduction_edge_eV": {"(+1/−1)": {"r²SCAN": 1.44, "HSE06": 1.32, "DD-PBE0": 0.99, "HISS": 1.07, "HSE06, relaxed": 1.28}}, "stablest_of_these_charges_at_the_conduction_edge,_before_any_hop": {"r²SCAN": "+1", "HSE06": "+1", "DD-PBE0": "+1", "HISS": "+1", "HSE06, relaxed": "+1"}, "those_methods_agree_on_it": true, "formation_energy_of_this_site's_bare_vacancy,_before_any_settling_elsewhere,_by_charge_eV": {"+2": {"r²SCAN": 2.6, "HSE06": 2.76, "DD-PBE0": 3.47, "HISS": 3.79, "HSE06, relaxed": 2.83}, "0": {"r²SCAN": 3.82, "HSE06": 3.63, "DD-PBE0": 3.68, "HISS": 4.15, "HSE06, relaxed": 3.61}}, "energy_of_filling_it_from_½F₂,_with_electrons_at_the_conduction_edge_eV": {"from charge 0 to +1": {"r²SCAN": -5.43, "HSE06": -5.02, "DD-PBE0": -4.74, "HISS": -5.2, "HSE06, relaxed": -4.97}, "from charge +2 to +1": {"r²SCAN": -4.22, "HSE06": -4.15, "DD-PBE0": -4.53, "HISS": -4.84, "HSE06, relaxed": -4.19}}, "if_it_parts_into_that_vacancy_and_a_distant_ion": {"added_ions_compared_in_this_cell": 2, "formation_energy_of_the_lowest_at_−1_eV": {"r²SCAN": -2.82, "HSE06": -2.8, "DD-PBE0": -3.17, "HISS": -3.44, "HSE06, relaxed": -2.83}, "its_sum_with_the_neutral_vacancy's_eV": {"r²SCAN": 0.99, "HSE06": 0.82, "DD-PBE0": 0.51, "HISS": 0.71, "HSE06, relaxed": 0.79}, "that_sum_over_the_searched_form_at_−1_eV": {"r²SCAN": -0.28, "HSE06": -0.41, "DD-PBE0": -0.41, "HISS": -0.37, "HSE06, relaxed": -0.42}, "level_(+1/−1)_with_that_sum,_from_the_conduction_edge_eV": {"r²SCAN": 1.3, "HSE06": 1.11, "DD-PBE0": 0.78, "HISS": 0.88, "HSE06, relaxed": 1.07}, "note": "The bare vacancy is shallow in r²SCAN, so the band may take its electrons."}, "notes": ["At charge −1, in r²SCAN and HSE06, the highest filled level lies over the conduction edge or within 0.3 eV of it, so in a larger cell the band may take its electrons.", "In r²SCAN, HSE06, DD-PBE0, HISS and relaxed HSE06 it's a shallow donor here, unless the ion can leave its site behind, and this form at −1 is at most metastable."], "note_on_the_runs": "A run of rough relaxations has up to four, with the time of all and the steps of the longest.", "run_times": ["rough r²SCAN relaxations of a search, in our DFT code, 30 runs (162 atoms): 127 to 2,071 s each on 4 vCPUs (AMD EPYC, Intel Xeon).", "relaxations with a learned potential, and not DFT (162 atoms): 6 s on one shared H100.", "r²SCAN relaxation and single point, in our DFT code, 5 runs (162 atoms): 233 to 1,463 s each on 8 vCPUs (AMD EPYC, Intel Xeon).", "single points in HSE06, DD-PBE0, HISS, with the search for lower states, in our DFT code, 2 runs (162 atoms): 54 to 60 s each on one H100.", "HSE06 relaxation and single point, in our DFT code, 2 runs (162 atoms): 24 to 26 s each on one H100.", "r²SCAN force constants by finite differences, in our DFT code, 3 runs (162 atoms): 195 to 540 s each on 8 vCPUs (AMD EPYC, Intel Xeon).", "the molecule F₂ in each method, with its modes, in our DFT code (2 atoms): 148 s on 8 vCPUs (AMD EPYC).", "the molecule O₂ in each method, in our DFT code (2 atoms): 46 s on one H200.", "rough r²SCAN relaxations of a search, in our DFT code (162 atoms): 36 s on 8 vCPUs (AMD EPYC).", "single points in HSE06, DD-PBE0, HISS, with the search for lower states, in our DFT code (162 atoms): 1,589 s on 16 vCPUs (Intel Xeon).", "HSE06 relaxation and single point, in our DFT code (162 atoms): 527 s on 16 vCPUs (Intel Xeon).", "single points in r²SCAN, HSE06, DD-PBE0, HISS, with the search for lower states, in our DFT code (162 atoms): 7,338 s on 32 vCPUs (Intel Xeon).", "single points in HSE06, with the search for lower states, in our DFT code (162 atoms): 39 s on one H100."]}